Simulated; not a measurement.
{"formula": "Ti5NbBi2", "space_group": "I4/mmm", "property": "relaxed structure and formation energy", "method": {"name": "r²SCAN", "program": "dft", "known_error": "On compounds other than oxides and halides in our tests, it missed measured formation enthalpies by 0.06 eV per atom and volumes by 1.6% on average. Its competing phases and elements may have used any of our builds. Put on one zero, their energies agreed within 0.13 meV per atom in nine of ten, but about one magnetic run in fifty ended in another state."}, "notes": ["A learned potential took the relaxation's first steps, and DFT finished it. No distortion of lower symmetry was looked for, except any that an order of spins or orbitals brings, so the crystal may be unstable against one.", "The values with spin–orbit coupling rest on a further run, with no atom moved and the spins started along c. All the others leave it out. In our tests on four compounds of Pb, formation energies lay 0.12 eV per atom below measured enthalpies on average without the coupling, and 0.03 below with it.", "The hull is built from a list of measured and predicted phases of these elements, in the same method. Most of those were relaxed by a learned potential and then loosely by DFT, which in a few left the potential's cell as it was.", "In our tests the cohesive energies of 22 transition metals missed by 0.4 eV per atom on average, and a compound carries its elements' errors in proportion.", "Without spin–orbit coupling, which lowers free atoms of Tl, Pb, Bi and Po, the cohesive energy is too high.", "The states at the Fermi level are averaged over about 0.1 eV.", "A label such as Ti1 counts that element's sites, in the structure's order.", "The formation energy is relative to ω-Ti (lower in r²SCAN than its usual form), bcc Nb and rhombohedral Bi.", "r²SCAN can give a metal moments that are too large, or that the real one lacks, and can choose the wrong order."], "caution": "Some of these results are doubtful; see the notes after them.", "structure": {"cell": {"a": 4.993, "c": 12.135}, "sites": [["Ti", "2a", 0, 0, 0], ["Ti", "8g", 0, 0.5, 0.1186], ["Nb", "2b", 0, 0, 0.5], ["Bi", "4e", 0, 0, 0.2491]], "relaxed_in": "r²SCAN", "before_relaxation": {"source": "a calculated one from the Alexandria database", "space_group": "I4/mmm", "cell": {"a": 4.995, "c": 12.242}, "sites": [["Ti", "2a", 0, 0, 0], ["Ti", "8g", 0, 0.5, 0.1165], ["Nb", "2b", 0, 0, 0.5], ["Bi", "4e", 0, 0, 0.249]]}}, "values": {"formation_energy_eV_per_atom": -0.148, "energy_above_hull_meV_per_atom": 39, "cohesive_energy_eV_per_atom": 4.45, "band_gap_eV": 0.0, "states_at_fermi_level_per_eV_per_atom": 0.88, "unenhanced_sommerfeld_coefficient_mJ_per_K2_per_mol_of_atoms": 2.08, "density_g_per_cm3": 8.23, "volume_Å3_per_atom": 18.91, "magnetic_order": "antiferromagnetic", "kind_of_order_is_decided_in_this_method": true, "net_moment_μB_per_formula_unit": 0.0, "formation_energy_with_spin_orbit_eV_per_atom": -0.122, "band_gap_with_spin_orbit_eV": 0.0, "states_at_fermi_level_with_spin_orbit_per_eV_per_atom": 0.88, "dimensions_of_bonding": 3, "is_polar": false, "nearest_neighbours_Å": {"Ti–Nb": 2.88, "Ti–Ti": 2.88, "Ti–Bi": 2.96}, "neighbours": {"Ti1": "8 Ti at 2.88 Å, 2 Bi at 3.02 Å and 4 Nb at 3.53 Å", "Ti2": "4 Ti (3 at 2.88 and 1 at 3.19 Å), 2 Nb at 2.88 Å and 4 Bi (2 at 2.96 and 2 at 2.97 Å)", "Nb": "12 Ti (8 at 2.88 and 4 at 3.53 Å) and 2 Bi at 3.05 Å", "Bi": "9 Ti (4 at 2.96, 4 at 2.97 and 1 at 3.02 Å) and 1 Nb at 3.05 Å"}, "shortest_distances_of_other_pairs_Å": {"Bi–Bi": 3.53}, "lowest_mixture_of_other_formulas": [{"formula": "Ti3Bi", "space_group": "C2/m", "share_of_atoms": 0.5, "formation_energy_eV_per_atom": -0.189, "structure_is_from": "our own calculations"}, {"formula": "Ti2Bi", "space_group": "I4/mmm", "share_of_atoms": 0.375, "formation_energy_eV_per_atom": -0.248, "structure_is_from": "the Materials Project"}, {"formula": "Nb", "share_of_atoms": 0.125}], "energy_above_that_mixture_meV_per_atom": 39}, "notes_on_the_results": {"notes": ["Another structure of this formula, one built by analogy with a form of Ti₅NbSb₂, in space group P-4m2, lies 13 meV per atom below the crystal. That structure has a formation energy of −0.161 eV per atom and 18.9 Å³ per atom, and is listed with 8 atoms in its primitive cell. On its own mesh of k-points, that structure's gap is zero in r²SCAN (a full calculation may find another magnetic order, and a gap that differs by about 1 eV).", "In its magnetic order, a distortion strains the crystal by up to 0.2% and shifts atoms by up to 0.02 Å, which is averaged out in the structure that is given."]}, "run_times": {"relaxation_and_ground_state": ["The learned potential PET-MAD, first guess at the structure, which DFT may not use (8 atoms): 15 s on 4 vCPUs (Intel Xeon).", "r²SCAN single point, 6 runs: from 6 s (8 atoms, 288 k-points, light settings) to 67 s (16 atoms, 144 k-points, spin-polarised, light settings) on 4 vCPUs (Intel Xeon), summing to 2.8 min.", "r²SCAN single point, 7 runs (spin-polarised): from 21 s (16 atoms, 144 k-points, light settings) to 3.0 min (32 atoms, 128 k-points, light settings) on 16 vCPUs (Intel Xeon), summing to 7.8 min.", "r²SCAN relaxation, 3 runs (spin-polarised): from 22 s (8 atoms, 256 k-points, 7 steps) to 59 s (16 atoms, 120 k-points, 5 steps) on 16 vCPUs (Intel Xeon), summing to 1.9 min.", "r²SCAN single point with band energies (16 atoms, 288 k-points, bands at 232 k-points, spin-polarised): 3.0 min on 16 vCPUs (Intel Xeon).", "r²SCAN single point with density of states (16 atoms, 72 k-points, 576-point k-mesh for the density of states, spin-polarised): 39 s on 16 vCPUs (Intel Xeon).", "r²SCAN+SOC single point with density of states (16 atoms, 72 k-points, 576-point k-mesh for the density of states): 4.6 min on 16 vCPUs (Intel Xeon).", "Together these used 5.0 vCPU-hours."]}}